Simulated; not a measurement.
{"formula": "KCaMnCl5", "space_group": "C2/c", "property": "relaxed structure and formation energy", "method": {"name": "r²SCAN+U+rVV10 (U = 1.7 eV on Mn)", "program": "dft", "known_error": "On oxides and halides with a U in our tests, it missed measured formation enthalpies by 0.03 eV per atom and volumes by 2% on average. Its competing phases and elements may have used any of our builds. Put on one zero, their energies agreed within 0.13 meV per atom in nine of ten, but about one magnetic run in fifty ended in another state."}, "notes": ["The hull is built from a list of measured and predicted phases of these elements, in the same method. Most of those were relaxed by a learned potential and then loosely by DFT, which in a few left the potential's cell as it was.", "The energies of the metals with a U, and of O₂, F₂ and Cl₂, each have a shift that is fitted to measured formation enthalpies.", "A label such as Cl1 counts that element's sites, in the structure's order.", "The formation energy is relative to bcc K, fcc Ca, Mn's fitted energy and Cl₂'s fitted energy.", "Our list of phases has no other structure of this formula, so none was compared.", "In our tests on five chlorides and bromides, the gap in r²SCAN with a U was up to 1.5 eV too narrow.", "r²SCAN+U+rVV10 can choose the wrong magnetic order, or give one to a crystal that really has none."], "caution": "Some of these results are doubtful; see the notes after them.", "structure": {"cell": {"a": 8.733, "b": 11.931, "c": 9.582, "beta": 111.97}, "sites": [["K", "4e", 0, 0.3474, 0.25], ["Ca", "4a", 0, 0, 0], ["Mn", "4e", 0, 0.6821, 0.25], ["Cl", "4e", 0, 0.0917, 0.25], ["Cl", "8f", 0.1262, 0.2053, 0.6205], ["Cl", "8f", 0.1769, 0.4357, 0.9443]], "relaxed_in": "r²SCAN+U+rVV10 (U = 1.7 eV on Mn)", "before_relaxation": {"source": "a calculated one from the Alexandria database", "space_group": "C2/c", "cell": {"a": 8.997, "b": 12.103, "c": 9.903, "beta": 113.02}, "sites": [["K", "4e", 0, 0.3401, 0.25], ["Ca", "4a", 0, 0, 0], ["Mn", "4e", 0, 0.6824, 0.25], ["Cl", "4e", 0, 0.0841, 0.25], ["Cl", "8f", 0.116, 0.2071, 0.62], ["Cl", "8f", 0.1776, 0.4382, 0.9293]]}}, "values": {"formation_energy_eV_per_atom": -2.169, "energy_above_hull_meV_per_atom": 55, "band_gap_eV": 4.85, "gap_is_direct": true, "least_direct_gap_eV": 4.85, "density_g_per_cm3": 2.23, "volume_Å3_per_atom": 28.93, "magnetic_order": "ferromagnetic", "kind_of_order_is_decided_in_this_method": false, "net_moment_μB_per_formula_unit": 5.0, "dimensions_of_bonding": 3, "is_polar": false, "nearest_neighbours_Å": {"Mn–Cl": 2.36, "Ca–Cl": 2.63, "K–Cl": 3.05}, "neighbours": {"K": "9 Cl (5 at 3.05 to 3.22 and 4 at 3.71 to 3.93 Å)", "Ca": "6 Cl (2 at 2.63, 2 at 2.76 and 2 at 2.78 Å) [CaCl₆ octahedron, angles 83 to 97°]", "Mn": "4 Cl (2 at 2.36 and 2 at 2.38 Å) [MnCl₄ tetrahedron, angles 103 to 117°]", "Cl1": "2 Ca at 2.63 Å (131° apart) and 1 K at 3.05 Å", "Cl2": "1 Mn at 2.36 Å, 1 Ca at 2.76 Å and 2 K at 3.09 and 3.71 Å", "Cl3": "1 Mn at 2.38 Å, 1 Ca at 2.78 Å and 2 K at 3.22 and 3.93 Å"}, "shortest_distances_of_other_pairs_Å": {"K–Mn": 3.99}, "lowest_mixture_of_other_formulas": [{"formula": "KMnCl3", "space_group": "Pnma", "share_of_atoms": 0.625, "formation_energy_eV_per_atom": -1.919, "structure_is_from": "the Materials Project"}, {"formula": "CaCl2", "space_group": "Pbca", "share_of_atoms": 0.375, "formation_energy_eV_per_atom": -2.734, "structure_is_by_analogy": true}], "energy_above_that_mixture_meV_per_atom": 55}, "notes_on_the_results": {"notes": ["A learned potential took the relaxation's first steps, and DFT finished it. Its relaxation looked for no distortion of lower symmetry, except any that an order of spins or orbitals brings. A separate calculation of its harmonic phonons, in the same method, gave an imaginary mode. That may mean that the crystal would distort at 0 K, but in a metal or a magnet it can also be only an error of that calculation. These values are for the structure as given.", "The lowest orders that were compared lie within 1 meV per magnetic atom of each other, so in this method the crystal would order only below about 10 K, if at all, unless other pairs of spins couple more strongly.", "Through its 6 Cl, Ca shares corners with 2 Ca (Ca–Cl–Ca 131°) and 4 Mn. Through its 4 Cl, Mn shares corners with 4 Ca. That count leaves out K.", "The CaCl₂ in the mixture lies 10 meV per atom below a measured form, which is in space group Pnnm (COD 1011280).", "The magnetic order is undecided, since the lowest states are too close to rank with confidence.", "The gap depends on the order: in r²SCAN+U+rVV10 and on the same k-points, another state, with opposed spins and no net moment, has a gap that is 0.24 eV wider.", "Occupations of the d shells' natural orbitals, out of 1 for each spin, with U = 1.7 eV on Mn: Mn, majority 1.00 × 2, 0.99 × 3 and minority 0.08, 0.07, 0.06, 0.04, 0.03.", "The band gap is direct, at Γ. Both edges of the gap belong to the majority spin."]}, "run_times": {"relaxation_and_ground_state": ["The learned potential PET-OMat, first guess at the structure, which DFT may not use (16 atoms): 7 s on 4 vCPUs (Intel Xeon).", "r²SCAN+U+rVV10 single point, 11 runs (spin-polarised): from 9 s (32 atoms, 9 k-points, light settings) to 37 s (16 atoms, 100 k-points) on 16 vCPUs (Intel Xeon), summing to 2.9 min.", "r²SCAN+U+rVV10 single point, 6 runs (16 atoms, spin-polarised, light settings): from 22 s to 30 s (both of those: 16 k-points) on 4 vCPUs (Intel Xeon), summing to 2.4 min.", "r²SCAN+U+rVV10 relaxation (16 atoms, 3×3×3 k-mesh, spin-polarised, 6 steps): 27 s on 16 vCPUs (Intel Xeon).", "r²SCAN+U+rVV10 single point with band energies, 2 runs (16 atoms, 100 k-points, spin-polarised): 20 s (bands at 5 k-points) and 38 s (bands at 55 k-points) on 16 vCPUs (Intel Xeon).", "Together these used 79 vCPU-minutes."]}}